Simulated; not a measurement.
{"formula": "Ta5Nb4Sn2", "space_group": "P-1", "property": "Mössbauer parameters", "of": {"nucleus": "119Sn"}, "method": {"name": "r²SCAN", "program": "dft", "known_error": "In our tests its isomer shifts missed 27 measured ones by 0.12 mm/s on average, and its splittings were typically a quarter off, and too large for tin(II)."}, "notes": ["The parameters are for atoms at rest. Velocities are for the γ ray of 23.87 keV. The splitting has the sign of eQVzz, for the excited level's tabulated quadrupole moment Q of −132 mb (Stone, IAEA, INDC(NDS)-0833, 2021).", "The isomer shift is against CaSnO₃ or SnO₂, from the density at the nucleus by a straight line that is fitted to the measured shifts of 27 sites. How well it ranks similar crystals hasn't been tested.", "Spin–orbit coupling is left out, which can move the gradients at and beside Ta and Sn. In our tests it moved some heavy elements' by next to nothing, and Bi's in Bi₂Se₃ by over half."], "structure": {"cell": {"a": 2.929, "b": 7.326, "c": 9.771, "alpha": 90.07, "beta": 83, "gamma": 82.54}, "sites": [["Ta", "1a", 0, 0, 0], ["Ta", "2i", 0.1756, 0.3632, 0.0931], ["Ta", "2i", 0.3173, 0.5602, 0.647], ["Nb", "2i", 0.3674, 0.7241, 0.1715], ["Nb", "2i", 0.4812, 0.9159, 0.7263], ["Sn", "2i", 0.0964, 0.208, 0.5557]], "relaxed_in": "r²SCAN", "starting_structure": "a calculated one from the Alexandria database"}, "values": {"sites": {"Sn": {"isomer_shift_mm_per_s": 1.73, "quadrupole_splitting_mm_per_s": -1.39, "Vzz_1e21_V_per_m2": 15.8, "asymmetry": 0.61, "Vzz_axis": "at 82° to its shortest bond (to Nb)"}}}, "ground_state": {"method": "r²SCAN", "program": "dft", "energy_above_hull_meV_per_atom": 129, "magnetic_order": "none"}, "notes_on_the_results": {"notes": ["By Löwdin's projections, Sn's valence shell holds 1.30 s and 2.89 p electrons, of which the p orbital along the axis of Vzz holds 0.83 electrons, and the two across it 1.03 each on average. These counts move charge from anions to cations, so they compare only between sites with like neighbours, and to about 0.03 electron. In our tests an imbalance of under 0.2 electron followed the gradient poorly. In a few test crystals an s electron was worth about +3.6 mm/s of shift, and a p electron −0.4."]}, "run_times": {"this_property": ["r²SCAN single point with electric field gradients, 2 runs (11 atoms): 27 s (1,056 k-points) and 27 s (510 k-points) on 16 vCPUs.", "r²SCAN single point (11 atoms, 510 k-points): 26 s on 16 vCPUs (AMD EPYC).", "Together these used 21 vCPU-minutes."]}}